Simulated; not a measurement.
{"formula": "Ca2LaZn4Si4", "space_group": "Immm", "property": "relaxed structure and formation energy", "method": {"name": "r²SCAN", "program": "dft", "known_error": "On alloys and other crystals with few anions or none in our tests, it missed measured formation enthalpies by 0.05 eV per atom and volumes by 1.5% on average. Its competing phases and elements may have used any of our builds. Put on one zero, their energies agreed within 0.13 meV per atom in nine of ten, but about one magnetic run in fifty ended in another state."}, "notes": ["A learned potential took the relaxation's first steps, and DFT finished it. No distortion of lower symmetry was looked for, except any that an order of spins or orbitals brings, so the crystal may be unstable against one.", "The hull is built from a list of measured and predicted phases of these elements, in the same method. Most of those were relaxed by a learned potential and then loosely by DFT, which in a few left the potential's cell as it was.", "The states at the Fermi level are averaged over about 0.1 eV.", "A label such as Zn1 counts that element's sites, in the structure's order.", "Our list of phases has no other structure of this formula, so none was compared."], "values": {"formation_energy_eV_per_atom": -0.504, "energy_above_hull_meV_per_atom": 14, "cohesive_energy_eV_per_atom": 3.47, "band_gap_eV": 0.0, "states_at_fermi_level_per_eV_per_atom": 0.38, "unenhanced_sommerfeld_coefficient_mJ_per_K2_per_mol_of_atoms": 0.9, "density_g_per_cm3": 4.49, "volume_Å3_per_atom": 19.93, "magnetic_order": "none", "dimensions_of_bonding": 3, "is_polar": false, "nearest_neighbours_Å": {"Si–Si": 2.37, "Zn–Si": 2.38, "Ca–Si": 3.18, "La–Zn": 3.2}, "neighbours": {"Ca": "6 Si (4 at 3.18 and 2 at 3.25 Å) and 8 Zn (4 at 3.23, 2 at 3.29 and 2 at 3.31 Å)", "La": "4 Zn at 3.20 Å and 8 Si at 3.20 Å", "Zn1": "3 Si (1 at 2.38 and 2 at 2.40 Å), 2 La at 3.20 Å and 4 Ca at 3.23 Å", "Zn2": "4 Si (2 at 2.52 and 2 at 2.56 Å), 4 Zn at 2.98 Å and 4 Ca (2 at 3.29 and 2 at 3.31 Å)", "Si1": "5 Zn (1 at 2.38, 2 at 2.52 and 2 at 2.56 Å) and 4 Ca at 3.18 Å", "Si2": "1 Si at 2.37 Å, 2 Zn at 2.40 Å, 4 La at 3.20 Å and 2 Ca at 3.25 Å"}, "lowest_mixture_of_other_formulas": [{"formula": "Ca2Zn5Si3", "space_group": "P4mm", "share_of_atoms": 0.455, "formation_energy_eV_per_atom": -0.361, "structure_is_by_analogy": true}, {"formula": "La3Zn2Si4", "space_group": "C2/m", "share_of_atoms": 0.273, "formation_energy_eV_per_atom": -0.773, "structure_is_from": "Alexandria"}, {"formula": "Ca3Zn2Si4", "space_group": "P-62m", "share_of_atoms": 0.136, "formation_energy_eV_per_atom": -0.519, "structure_is_from": "our own calculations"}, {"formula": "CaZnSi", "space_group": "P6_3/mmc", "share_of_atoms": 0.136, "formation_energy_eV_per_atom": -0.53, "structure_is_from": "the Materials Project"}], "energy_above_that_mixture_meV_per_atom": 14}, "structure": {"cell": {"a": 4.168, "b": 4.25, "c": 24.757}, "sites": [["Ca", "4i", 0, 0, 0.1474], ["La", "2b", 0, 0.5, 0.5], ["Zn", "4i", 0, 0, 0.4036], ["Zn", "4j", 0.5, 0, 0.2503], ["Si", "4i", 0, 0, 0.3076], ["Si", "4j", 0.5, 0, 0.4521]], "relaxed_in": "r²SCAN", "before_relaxation": {"source": "a calculated one from the Open Quantum Materials Database", "space_group": "Immm", "cell": {"a": 4.176, "b": 4.226, "c": 24.962}, "sites": [["Ca", "4i", 0, 0, 0.1462], ["La", "2b", 0, 0.5, 0.5], ["Zn", "4i", 0, 0, 0.4041], ["Zn", "4j", 0.5, 0, 0.2501], ["Si", "4i", 0, 0, 0.3082], ["Si", "4j", 0.5, 0, 0.4526]]}}, "notes_on_the_results": {"notes": ["The formation energy is relative to fcc Ca, double hcp La, hcp Zn and diamond Si.", "No lower state came from starting with parallel spins."]}, "run_times": {"relaxation_and_ground_state": ["The learned potential PET-MAD, first guess at the structure, which DFT may not use (11 atoms): 17 s on 4 vCPUs (AMD EPYC).", "r²SCAN single point, 5 runs (11 atoms): from 12 s (144 k-points, light settings) to 29 s (144 k-points, spin-polarised, light settings) on 4 vCPUs (AMD EPYC), summing to 1.7 min.", "r²SCAN relaxation (11 atoms, 200 k-points, 5 steps): 11 s on 16 vCPUs (AMD EPYC).", "r²SCAN single point with band energies (11 atoms, 200 k-points, bands at 174 k-points): 15 s on 16 vCPUs (AMD EPYC).", "Together these used 15 vCPU-minutes."]}}